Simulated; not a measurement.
{"formula": "WMoSe2S2", "space_group": "P-6m2", "property": "point defect", "of": {"defect": "W vacancy"}, "method": {"name": "r²SCAN+rVV10 supercell at one k-point, searched from several starting structures in PBEsol, corrected for its size, and set against HSE06's band edges", "program": "VASP 6.6.1, with our DFT code for the band edges and the permittivity, and pydefect 0.10.1 for the correction"}, "notes": ["Charges from +2 to −4 were calculated, in a supercell of 54 atoms whose images lie 9.7 Å apart. There, at one mean-value k-point, away from Γ, VASP relaxed 33 defect structures with PBEsol, and then, with r²SCAN+rVV10, the best at each charge that the defect held. A relaxation stops, often at its first step in the second functional, once it is predicted to gain under 4 meV more in the first or 8 meV in the second, and that gain is counted. One that runs out of steps may have up to 50 meV left. The size correction (after Kumagai and Oba) uses a static permittivity of 6.1 to 14.9 by axis."], "caution": "Some of these results are doubtful; see the notes after them.", "structure": {"cell": {"a": 3.232, "c": 12.814}, "sites": [["W", "1a", 0, 0, 0], ["Mo", "1d", "1/3", "2/3", 0.5], ["Se", "2g", 0, 0, 0.3687], ["S", "2h", "1/3", "2/3", 0.1204]], "relaxed_in": "r²SCAN+rVV10", "starting_structure": "a calculated one from the Alexandria database"}, "values": {"host_band_gap_eV": 1.25, "stable_charges": [0, -1, -2], "further_charges_may_be_stable": true, "transition_levels": [{"charges": "0/-1", "above_valence_band_eV": null, "below_conduction_band_eV": null}, {"charges": "-1/-2", "above_valence_band_eV": 0.6, "below_conduction_band_eV": 0.66}], "formation_energy_with_fermi_level_at_valence_band_top_eV": {"0": null, "-1": 4.93, "-2": 5.53, "-3": 6.99, "-4": 8.92}, "formation_energy_with_fermi_level_in_mid_gap_eV": 4.28, "growth_for_these_energies": {"favours_the_defect": "most", "chemical_potentials_from_elements_at_0_K_eV": {"W": -2.03}, "in_equilibrium_with": ["the phases into which the crystal would decompose, in its place", "elemental Se", "solid WS₂ from the Materials Project", "solid MoSe₂ from the Materials Project", "solid Mo₃Se₄S₂ from our own calculations"]}, "opposite_growth": {"chemical_potentials_from_elements_at_0_K_eV": {"W": 0.0}, "in_equilibrium_with": ["the phases into which the crystal would decompose, in its place", "elemental W"], "adds_to_formation_energy_eV": 2.03}, "unpaired_electrons": {"-1": 1, "-2": null}}, "ground_state": {"method": "r²SCAN+rVV10", "program": "our DFT code", "energy_above_hull_meV_per_atom": 13, "magnetic_order": "none"}, "notes_on_the_results": {"notes": ["Aligned by the mean electrostatic potential, HSE06's valence-band top lies 0.23 eV below r²SCAN+rVV10's, and its conduction-band bottom 0.10 eV above r²SCAN+rVV10's, whose gap is 0.93 eV with the supercell's settings. These values leave out spin–orbit coupling, which narrows the ground state's gap by 0.04 eV. Unless it is said below, a deep level stays put while those edges move, so its depth changes by that edge's shift.", "The level (0/−1) isn't given: a further hole may well be held like the one before it, but this method can't show how deeply. It isn't known whether the defect can turn positive. At a charge of −1 the hole has a wide orbital made of the band's own states, so that hole's energy is counted from the valence-band top, and moves with it from r²SCAN to HSE06. It isn't clear whether one of its orbitals shifts with a band edge from r²SCAN to HSE06, which leaves its deepest level unsettled.", "At a charge of −2, with two unpaired electrons and 84% of the atoms' spin on six W, its 6 nearest S (at first 2.42 Å away) move about 0.05 Å outwards. At a charge of −1, with one unpaired electron and 80% of the atoms' spin on four W, its 6 nearest S (at first 2.42 Å away) move about 0.05 Å outwards.", "These energies put the crystal 13 meV per atom above its competing phases of other formulas, which is within the functional's error, so it is taken as level with them, which narrows the chemical potentials' range or fixes them.", "The following capture's numbers are only for information, and aren't settled, since a carrier has a wide orbital, which so small a cell confines. At a charge of −1 the defect can capture an electron from the conduction-band bottom, which frees 0.66 eV. The atoms then move, by 1.1 amu^½ Å in mass-weighted distance, and give 0.04 eV to phonons, so the emission peaks at 0.61 eV. They relax too little within the cell for the phonons' energy to be told from noise, but by a classical estimate the band is 0.11 eV wide at half its height at 300 K. As it came, that energy is 27 meV, for a Huang–Rhys factor of 1.5, which is only for information. The two states' parabolas cross 2.2 eV up, which is the classical barrier to capture without light. Any error in HSE06's gap passes into these energies.", "At a charge of −2 or above, the vacancy's holes can bond the anions around it in many ways. So further starting structures brought those anions together, or moved one towards the empty site. The most promising new structures, if any, were also relaxed in r²SCAN+rVV10, and count where it finds them clearly lower. A still lower one isn't ruled out. The spin isn't settled, since with no unpaired electrons the charge of −2 lies only about 0.01 eV higher than with two.", "These further numbers aren't settled. By r²SCAN+rVV10's own states, at 0, −1, −2, −3 and −4, (0/−1) lies 0.00 eV inside the valence band. A carrier in a wide orbital is counted from its band edge there, and moves with it from r²SCAN to HSE06. The energy of so spread a hole depends on the cell. At its one k-point, the perfect crystal's highest filled level lies 0.29 eV below the valence-band top.", "These numbers aren't settled, and are only for information. With the Fermi level at the valence-band top, the formation energy came out at 4.85 eV or less at a charge of 0. A bound isn't a run's energy, but that of the next charge with a weakly bound carrier added.", "At a charge of −3 and −4, where it isn't stable, the last carriers may be the band's own, which only so small a cell holds near the defect. The size correction reaches 2.7 eV, so the energy at a charge of −3 and −4 is less sure. Each charge's spin was chosen at a k-point that splits degenerate levels, and in PBEsol unless another came close there, so a higher one may be the true one.", "The remaining notes are on the crystal's structure and ground state.", "At its size, the gap in r²SCAN+rVV10 is typically 20 to 40% too narrow, by our tests, and can be under half the real one."], "on_the_method": {"known_error": "This sort of defect wasn't checked systematically, but donors' levels deeper than 0.1 eV were 0.4 eV from measured ones on average, and anion vacancies' 0.6 eV; formation energies were 0.5 eV off for Schottky and Frenkel pairs, nearly all in halides, and a like calculation of neutral oxygen vacancies was 0.8 eV off."}}, "run_times": {"this_property": ["Our DFT code, r²SCAN single point, 2 runs (6 atoms): 3 s (98 k-points) and 6 s (432 k-points) on 4 vCPUs (AMD EPYC).", "Our DFT code, r²SCAN single point with band energies, 3 runs (6 atoms): from 6 s (300 k-points, bands at 12 k-points) to 20 s (300 k-points, bands at 124 k-points) on 4 vCPUs, summing to 35 s.", "Our DFT code, HSE06 single point with band energies (6 atoms, 243 k-points, bands at 2 k-points): 54 s on 16 vCPUs (Intel Xeon).", "Our DFT code, HSE06 single point (6 atoms, 243 k-points): 59 s on 16 vCPUs (AMD EPYC).", "Our DFT code, r²SCAN DFPT Γ-point phonons, permittivity and Born charges with their ground state (6 atoms, 300 k-points, further k-points of its own for the field's response): 19 s on 16 vCPUs (AMD EPYC).", "pydefect, finite-size charge corrections, 33 runs: 2 to 4 s each on 4 vCPUs, summing to 89 s.", "Its runs, timed or not, include those on the perfect crystal, and any on an element, but not those behind its hull of competing phases."]}}